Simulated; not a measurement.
{"formula": "K4ZnW3O12", "space_group": "P-1", "property": "electric field gradients and quadrupole couplings", "method": {"name": "r²SCAN", "program": "dft", "known_error": "In our tests on 74 crystals, 83 quadrupole couplings of various elements lay typically 10% from the measured ones, and within 25% four times in five, though small ones can be far off."}, "notes": ["The gradients are for atoms at rest. Vzz is the tensor's principal value of largest size. A coupling is the size of eQVzz/h, for the isotope's tabulated quadrupole moment Q (Stone, IAEA, INDC(NDS)-0833, 2021). A site's number counts its element's sites in the structure's order.", "Spin–orbit coupling is left out, which can move the gradients at and beside W. In our tests it moved some heavy elements' by next to nothing, and Bi's in Bi₂Se₃ by over half.", "We haven't compared a gradient at W1, W2 and W3 with measurement, so the known error doesn't cover it.", "The remaining notes are on the crystal's structure and ground state.", "In a wide-gap oxide of Ti, V, Nb, Ta, Mo or W, the gap in r²SCAN is typically 0 to 15% below the measured edge of absorption, by our tests."], "caution": "Some of these results are doubtful; see the notes after them.", "structure": {"cell": {"a": 7.864, "b": 9.845, "c": 10.036, "alpha": 94.66, "beta": 106.29, "gamma": 105.76}, "sites": [["K", "1a", 0, 0, 0], ["K", "1d", 0.5, 0, 0], ["K", "2i", 0.1385, 0.8842, 0.5662], ["K", "2i", 0.2479, 0.4744, 0.5311], ["K", "2i", 0.2898, 0.7793, 0.2412], ["Zn", "2i", 0.3352, 0.4452, 0.1347], ["W", "2i", 0.1109, 0.6059, 0.8485], ["W", "2i", 0.2686, 0.2677, 0.8224], ["W", "2i", 0.3789, 0.1869, 0.363], ["O", "2i", 0.0561, 0.2699, 0.703], ["O", "2i", 0.0951, 0.6279, 0.6726], ["O", "2i", 0.1147, 0.4991, 0.1496], ["O", "2i", 0.1775, 0.7773, 0.9516], ["O", "2i", 0.2074, 0.1315, 0.4462], ["O", "2i", 0.2649, 0.271, 1.0027], ["O", "2i", 0.2845, 0.5203, 0.9135], ["O", "2i", 0.2832, 0.094, 0.7868], ["O", "2i", 0.3363, 0.0559, 0.2151], ["O", "2i", 0.3779, 0.36, 0.3156], ["O", "2i", 0.3989, 0.788, 0.5145], ["O", "2i", 0.4663, 0.3777, 0.7805]], "relaxed_in": "r²SCAN", "starting_structure": "a measured one from the Crystallography Open Database"}, "values": {"sites": {"K1": {"Vzz_1e21_V_per_m2": 2.67, "asymmetry": 0.77, "isotope": "39K", "quadrupole_coupling_size_MHz": 3.89, "highest_NQR_line_MHz": 2.13}, "K2": {"Vzz_1e21_V_per_m2": 1.89, "asymmetry": 0.37, "isotope": "39K", "quadrupole_coupling_size_MHz": 2.75, "highest_NQR_line_MHz": 1.41}, "K3": {"Vzz_1e21_V_per_m2": -1.48, "asymmetry": 0.98, "isotope": "39K", "quadrupole_coupling_size_MHz": 2.16, "highest_NQR_line_MHz": 1.24}, "K4": {"Vzz_1e21_V_per_m2": 1.55, "asymmetry": 0.22, "isotope": "39K", "quadrupole_coupling_size_MHz": 2.25, "highest_NQR_line_MHz": 1.14}, "K5": {"Vzz_1e21_V_per_m2": 1.78, "asymmetry": 0.38, "isotope": "39K", "quadrupole_coupling_size_MHz": 2.6, "highest_NQR_line_MHz": 1.33}, "Zn": {"Vzz_1e21_V_per_m2": -5.8, "asymmetry": 0.1, "Vzz_axis": "at 14° to its shortest bond (to O)", "isotope": "67Zn", "quadrupole_coupling_size_MHz": 17.1, "highest_NQR_line_MHz": 5.12}, "W1": {"Vzz_1e21_V_per_m2": -5.86, "asymmetry": 0.27}, "W2": {"Vzz_1e21_V_per_m2": 24.2, "asymmetry": 0.56}, "W3": {"Vzz_1e21_V_per_m2": -6.3, "asymmetry": 0.97}, "O1": {"Vzz_1e21_V_per_m2": -1.18, "asymmetry": 0.97, "isotope": "17O", "quadrupole_coupling_size_MHz": 0.73, "highest_NQR_line_MHz": 0.194}, "O2": {"Vzz_1e21_V_per_m2": 1.14, "asymmetry": 0.92, "isotope": "17O", "quadrupole_coupling_size_MHz": 0.705, "highest_NQR_line_MHz": 0.189}, "O3": {"Vzz_1e21_V_per_m2": 3.52, "asymmetry": 0.54, "isotope": "17O", "quadrupole_coupling_size_MHz": 2.18, "highest_NQR_line_MHz": 0.622}, "O4": {"Vzz_1e21_V_per_m2": -0.99, "asymmetry": 0.7, "isotope": "17O", "quadrupole_coupling_size_MHz": 0.612, "highest_NQR_line_MHz": 0.17}, "O5": {"Vzz_1e21_V_per_m2": -0.94, "asymmetry": 0.69, "isotope": "17O", "quadrupole_coupling_size_MHz": 0.585, "highest_NQR_line_MHz": 0.163}, "O6": {"Vzz_1e21_V_per_m2": 3.83, "asymmetry": 0.64, "isotope": "17O", "quadrupole_coupling_size_MHz": 2.37, "highest_NQR_line_MHz": 0.665}, "O7": {"Vzz_1e21_V_per_m2": 2.15, "asymmetry": 0.38, "isotope": "17O", "quadrupole_coupling_size_MHz": 1.33, "highest_NQR_line_MHz": 0.39}, "O8": {"Vzz_1e21_V_per_m2": -1.1, "asymmetry": 0.46, "isotope": "17O", "quadrupole_coupling_size_MHz": 0.683, "highest_NQR_line_MHz": 0.197}, "O9": {"Vzz_1e21_V_per_m2": 0.9, "asymmetry": 0.76, "isotope": "17O", "quadrupole_coupling_size_MHz": 0.56, "highest_NQR_line_MHz": 0.154}, "O10": {"Vzz_1e21_V_per_m2": 3.03, "asymmetry": 0.34, "isotope": "17O", "quadrupole_coupling_size_MHz": 1.88, "highest_NQR_line_MHz": 0.551}, "O11": {"Vzz_1e21_V_per_m2": -1.35, "asymmetry": 0.94, "isotope": "17O", "quadrupole_coupling_size_MHz": 0.838, "highest_NQR_line_MHz": 0.224}, "O12": {"Vzz_1e21_V_per_m2": 4.23, "asymmetry": 0.48, "isotope": "17O", "quadrupole_coupling_size_MHz": 2.62, "highest_NQR_line_MHz": 0.754}}}, "ground_state": {"method": "r²SCAN", "program": "dft", "energy_above_hull_meV_per_atom": 7, "magnetic_order": "none"}, "notes_on_the_results": {"notes": ["Where the asymmetry is near 1, Vzz's sign and axis say little."]}, "run_times": {"this_property": ["r²SCAN single point with electric field gradients (40 atoms, 60 k-points): 33 s on 16 vCPUs (AMD EPYC)."]}}